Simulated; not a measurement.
{"formula": "PbGa2UI8", "space_group": "P2/m", "property": "magnetic ordering temperature, exchange couplings and magnons", "method": {"name": "r²SCAN+U (U = 1 eV on uranium) fit to collinear orders' energies, with a classical Monte Carlo", "program": "The DFT code and UppASD 6.0.2", "known_error": "Our tests had too few crystals with such spins to give its error."}, "notes": ["These values belong to the calculated collinear order, which may well not be the real one, and another order would have others.", "The Curie–Weiss temperature is much rougher than an ordering temperature, and can have the wrong sign where couplings compete.", "With the same couplings, quantum spins S would have mean-field and Curie–Weiss temperatures (S + 1)/S times as large as these classical ones.", "With a U the couplings and magnons may still be too strong. Classical spins order too low, which can hide that in the temperature.", "The remaining notes are on the crystal's structure and ground state.", "The ground state's moments on uranium are the spins alone, without the orbital moments that spin–orbit coupling brings. The real moments on uranium, and their order, may be quite different, or they may vanish.", "In our tests on UO₂, CeO₂ and CeF₃, the gap in r²SCAN+U was about 1 to 3 eV too narrow (against the measured gaps in Chen and Kaltsoyannis, J. Phys. Chem. C 126, 11426, 2022; Lukens et al., Chemical Science, 2023; and Itoh et al., Journal of Luminescence, 2009).", "r²SCAN+U can choose the wrong magnetic order, or give one to a crystal that really has none."], "caution": "Some of these results are doubtful; see the notes after them.", "structure": {"cell": {"a": 7.315, "b": 9.292, "c": 7.812, "beta": 91.46}, "sites": [["Pb", "1a", 0, 0, 0], ["Ga", "2l", 0.5, 0.2349, 0.5], ["U", "1b", 0, 0.5, 0], ["I", "2m", 0.2591, 0, 0.3409], ["I", "2n", 0.23, 0.5, 0.3181], ["I", "4o", 0.241, 0.2626, 0.8495]], "relaxed_in": "r²SCAN+U (U = 1 eV on uranium)", "starting_structure": "a calculated one from the Alexandria database"}, "values": {"neel_temperature_K": null}, "ground_state": {"method": "r²SCAN+U", "program": "dft", "energy_above_hull_meV_per_atom": 120, "magnetic_order": "antiferromagnetic", "kind_of_order_is_decided_in_this_method": false}, "notes_on_the_results": {"notes": ["The fit is too poor for any of the figures below to be given as a value. Such a misfit comes from couplings of more than two spins, from orbitals that are filled differently in different orders, or from longer couplings than could be fitted.", "The couplings are from the energies of collinear orders, with the relaxed crystal held. 12 runs were made, in cells of up to 24 atoms. The k-meshes have 16 points. The order's distortion, which is averaged out of the structure, is left out of these runs too. It lowers the calculated order, so the model can understate that order's stability and its ordering temperature.", "They are fitted to E = −Σ J e·e over pairs of unit vectors, so a positive J favours parallel spins. There are 3 couplings, out to 9.3 Å, which take in those of longer bonds. Of the couplings, 1 is too small to tell from none, and taken as none. The fit misses the energies by 0.10 meV per spin, where those energies span 0.97 meV per spin. The spins are U 2.0 μB, by the orders' net moments. Spin–orbit coupling is left out, and the functional describes the f moments of U badly, so what follows may be far from the truth.", "The chief couplings in meV, each with the first atom's number of such neighbours and how their spins lie: U–U −0.29 (2 at 7.31 Å, opposed), −0.18 (2 at 7.81 Å, opposed).", "All of one atom's couplings add up to: U +0.95 meV. In such a sum each counts as positive where it favours this order. In the model, parallel spins lie 0.95 meV per spin above this order, with the structure held.", "In the model this order is stable against every small turn, so no spiral, canting or other order lies lower.", "In a classical Monte Carlo (UppASD) it orders at 1.5 K, against 3.7 K in mean field. In one direction its order has next to no stiffness, since its layers or chains are hardly coupled or since couplings cancel, and a lone layer or chain of such spins never quite orders. So the Monte Carlo's figure is only an estimate: the temperature at which the order spreads across the finite sample that was simulated, or across one of its layers. Whether and where the real crystal orders would depend on its anisotropy and on quantum fluctuations, which are left out. The Curie–Weiss temperature is −3.7 K for these classical spins.", "Magnons, by UppASD's linear spin-wave theory without anisotropy: their band is 0.95 meV wide, and long waves travel at 0.83 km/s in the fastest direction. The long waves' speed in the slowest direction couldn't be settled.", "The remaining notes are on the crystal's structure and ground state.", "The magnetic order is undecided, since the lowest states are too close to rank with confidence. The spins lie 7.3 Å or more apart and hardly couple, so they would be paramagnetic at all but the lowest temperatures.", "The gap depends on the order: in r²SCAN+U and on the same k-points, another state, with a net moment of 2.0 μB per formula unit, has a gap that is 0.06 eV narrower.", "An order of the f orbitals shifts atoms by up to 0.02 Å, which is averaged out in the structure that is given.", "The ground state's band edges weren't searched for again with spin–orbit coupling, so its gap with that may be too wide."]}, "run_times": {"this_property": ["r²SCAN+U single point, 12 runs (24 atoms, 16 k-points, spin-polarised): 50 s to 1.9 min each on 16 vCPUs (AMD EPYC), summing to 16 min.", "UppASD, classical Heisenberg Monte Carlo temperature scan with the model's ground state and spin waves (2 spins and 4 couplings per cell, supercells of some thousands of spins): 32 s on 16 vCPUs (AMD EPYC).", "Together these used 4.5 vCPU-hours."]}}